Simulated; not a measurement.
{"series": "Wet etching by H₂SO₅, as an oxidant, with 3 further water molecules: Si–CH₃, with OH or OSiH₃ on the centre", "what_changes": "the number of OSiH₃ groups on the centre", "about": "These values are gathered from the members' own records, and the series may have further members that aren't given here. A pair of members is compared in the methods that have both. The methods disagree on it if two put it in opposite orders, each by more than any stated margin, and it's otherwise too close to tell if one is within that margin. Signs are counted likewise. A percentage is null where the mean size is within the margin. Agreement between methods doesn't show that they're right.", "quantities": [{"quantity": "the free-energy barrier at 25 °C, in kJ/mol, as the largest rise from the separate reactants, their complex or an intermediate", "methods_and_checks": ["Each cluster is a free molecule, whose name gives the bond that breaks after a dash, or as atoms 1 and 2 of its SMILES, and one step's rate isn't a film's etch rate. The functionals' values are def2-TZVPD single points by PySCF 2.15.1, in SMD water unless another continuum is named, on B3LYP-D4's structures, which a learned potential proposed, and with B3LYP-D4's vibrations. Any CCSD(T) is Psi4 1.11's DLPNO, with MP2's correction to the basis limit and ωB97M-V's solvation. The separate reactants are the cluster alone, and the etchant with its waters, each at 1 mol/L but for water, which is pure. Every method's barrier is along the path whose top is the lowest found by ωB97M-V, though it may start from a minimum beside that path, and every method's highest free energy is on that same path, which needn't be the lowest by the other methods. These calculations missed their check against measurements. ωB97M-V's barriers are 13 kJ/mol (17%) off on average for molecules in water, and order 49 of 53 clearly different pairs rightly, but its differences are about as far off as the measured ones are large. Against films' etch rates it's 27 kJ/mol (30%) off for Si, Ge and their compounds, and 44 (54%) too low for metals' oxides. It orders only 24 of 35 clear pairs of films rightly, and wrongly makes nitride faster than silica in dilute HF, and Ge slower than Si in H₂O₂.", "In our oxidations by peroxides, ωB97M-V is on average 14 kJ/mol (about 12% of the barrier) above CCSD(T) at 100 highest saddles whose O–O is over 1.7 Å, by up to 49, but on average level with it at 292 shorter ones. So a barrier with a long O–O is probably too high, and its choice between two mechanisms with unlike O–O lengths is unreliable.", "The products' complex is the lowest oxidised form that was found, which may lie further steps beyond the last saddle.", "The etchant's parts start together, and the cost of bringing them together from a dilute bath is left out."], "members": [{"member": "Si(OH)₃–CH₃", "note": "Oxidation in several steps. Its zero leaves out the coming together of HSO₅⁻ and H₃O⁺ from a dilute bath, whose free energy is +20 kJ/mol by ωB97M-V at 1 mol/L, from three waters round each.", "ωB97M-V": 162.0, "PBE0-D3(BJ)": 137.4, "r²SCAN-D4": 101.8, "LC-ωPBE-D3(BJ)": 179.4, "ωB97M-V in C-PCM": 167.0}, {"member": "Si(OSiH₃)(OH)₂–CH₃", "note": "Oxidation in several steps. Its zero leaves out the coming together of HSO₅⁻ and H₃O⁺ from a dilute bath, whose free energy is +20 kJ/mol by ωB97M-V at 1 mol/L, from three waters round each.", "ωB97M-V": 156.9, "PBE0-D3(BJ)": 132.4, "r²SCAN-D4": 94.7, "LC-ωPBE-D3(BJ)": 174.2, "ωB97M-V in C-PCM": 158.9}, {"member": "Si(OSiH₃)₂(OH)–CH₃", "note": "Oxidation in several steps. Its zero leaves out the coming together of HSO₅⁻ and H₃O⁺ from a dilute bath, whose free energy is +20 kJ/mol by ωB97M-V at 1 mol/L, from three waters round each. Its record lists a doubt.", "ωB97M-V": 173.6, "PBE0-D3(BJ)": 147.7, "r²SCAN-D4": 110.2, "LC-ωPBE-D3(BJ)": 191.6, "ωB97M-V in C-PCM": 174.6}, {"member": "Si(OSiH₃)₃–CH₃", "note": "Oxidation in several steps. Its zero leaves out the coming together of HSO₅⁻ and H₃O⁺ from a dilute bath, whose free energy is +20 kJ/mol by ωB97M-V at 1 mol/L, from three waters round each.", "ωB97M-V": 173.3, "PBE0-D3(BJ)": 155.0, "r²SCAN-D4": 120.6, "LC-ωPBE-D3(BJ)": 191.6, "ωB97M-V in C-PCM": 171.7}], "agreement": {"margin": 4.0, "all methods": {"on_each_member's_sign": {"agree": 4, "disagree": 0}, "on_each_pair's_order": {"agree": 5, "disagree": 0, "too_close_to_tell": 1}}, "PBE0-D3(BJ) against ωB97M-V": {"on_each_member's_sign": {"agree": 4, "disagree": 0}, "on_each_pair's_order": {"agree": 5, "disagree": 0, "too_close_to_tell": 1}, "mean_difference": -23.3, "mean_absolute_difference_as_percent_of_the_mean_size": 14.0, "mean_absolute_difference_in_changes_between_members_as_percent_of_their_mean_size": 37.3}, "r²SCAN-D4 against ωB97M-V": {"on_each_member's_sign": {"agree": 4, "disagree": 0}, "on_each_pair's_order": {"agree": 5, "disagree": 0, "too_close_to_tell": 1}, "mean_difference": -59.6, "mean_absolute_difference_as_percent_of_the_mean_size": 35.8, "mean_absolute_difference_in_changes_between_members_as_percent_of_their_mean_size": 55.5}, "LC-ωPBE-D3(BJ) against ωB97M-V": {"on_each_member's_sign": {"agree": 4, "disagree": 0}, "on_each_pair's_order": {"agree": 5, "disagree": 0, "too_close_to_tell": 1}, "mean_difference": 17.7, "mean_absolute_difference_as_percent_of_the_mean_size": 10.7, "mean_absolute_difference_in_changes_between_members_as_percent_of_their_mean_size": 5.9}, "ωB97M-V in C-PCM against ωB97M-V": {"on_each_member's_sign": {"agree": 4, "disagree": 0}, "on_each_pair's_order": {"agree": 5, "disagree": 0, "too_close_to_tell": 1}, "mean_difference": 1.6, "mean_absolute_difference_as_percent_of_the_mean_size": 1.4, "mean_absolute_difference_in_changes_between_members_as_percent_of_their_mean_size": 33.9}}}, {"quantity": "the path's highest free energy above the separate reactants at 25 °C, in kJ/mol", "methods_and_checks": ["Each cluster is a free molecule, whose name gives the bond that breaks after a dash, or as atoms 1 and 2 of its SMILES, and one step's rate isn't a film's etch rate. The functionals' values are def2-TZVPD single points by PySCF 2.15.1, in SMD water unless another continuum is named, on B3LYP-D4's structures, which a learned potential proposed, and with B3LYP-D4's vibrations. Any CCSD(T) is Psi4 1.11's DLPNO, with MP2's correction to the basis limit and ωB97M-V's solvation. The separate reactants are the cluster alone, and the etchant with its waters, each at 1 mol/L but for water, which is pure. Every method's barrier is along the path whose top is the lowest found by ωB97M-V, though it may start from a minimum beside that path, and every method's highest free energy is on that same path, which needn't be the lowest by the other methods. These calculations missed their check against measurements. ωB97M-V's barriers are 13 kJ/mol (17%) off on average for molecules in water, and order 49 of 53 clearly different pairs rightly, but its differences are about as far off as the measured ones are large. Against films' etch rates it's 27 kJ/mol (30%) off for Si, Ge and their compounds, and 44 (54%) too low for metals' oxides. It orders only 24 of 35 clear pairs of films rightly, and wrongly makes nitride faster than silica in dilute HF, and Ge slower than Si in H₂O₂.", "In our oxidations by peroxides, ωB97M-V is on average 14 kJ/mol (about 12% of the barrier) above CCSD(T) at 100 highest saddles whose O–O is over 1.7 Å, by up to 49, but on average level with it at 292 shorter ones. So a barrier with a long O–O is probably too high, and its choice between two mechanisms with unlike O–O lengths is unreliable.", "The products' complex is the lowest oxidised form that was found, which may lie further steps beyond the last saddle.", "The etchant's parts start together, and the cost of bringing them together from a dilute bath is left out."], "members": [{"member": "Si(OH)₃–CH₃", "ωB97M-V": 162.0, "PBE0-D3(BJ)": 137.4, "r²SCAN-D4": 101.8, "LC-ωPBE-D3(BJ)": 179.4, "ωB97M-V in C-PCM": 167.0}, {"member": "Si(OSiH₃)(OH)₂–CH₃", "ωB97M-V": 156.9, "PBE0-D3(BJ)": 132.4, "r²SCAN-D4": 94.7, "LC-ωPBE-D3(BJ)": 174.2, "ωB97M-V in C-PCM": 158.9}, {"member": "Si(OSiH₃)₂(OH)–CH₃", "ωB97M-V": 173.6, "PBE0-D3(BJ)": 147.7, "r²SCAN-D4": 110.2, "LC-ωPBE-D3(BJ)": 191.6, "ωB97M-V in C-PCM": 174.6}, {"member": "Si(OSiH₃)₃–CH₃", "ωB97M-V": 173.3, "PBE0-D3(BJ)": 155.0, "r²SCAN-D4": 120.6, "LC-ωPBE-D3(BJ)": 191.6, "ωB97M-V in C-PCM": 171.7}], "agreement": {"margin": 4.0, "all methods": {"on_each_member's_sign": {"agree": 4, "disagree": 0}, "on_each_pair's_order": {"agree": 5, "disagree": 0, "too_close_to_tell": 1}}, "PBE0-D3(BJ) against ωB97M-V": {"on_each_member's_sign": {"agree": 4, "disagree": 0}, "on_each_pair's_order": {"agree": 5, "disagree": 0, "too_close_to_tell": 1}, "mean_difference": -23.3, "mean_absolute_difference_as_percent_of_the_mean_size": 14.0, "mean_absolute_difference_in_changes_between_members_as_percent_of_their_mean_size": 37.3}, "r²SCAN-D4 against ωB97M-V": {"on_each_member's_sign": {"agree": 4, "disagree": 0}, "on_each_pair's_order": {"agree": 5, "disagree": 0, "too_close_to_tell": 1}, "mean_difference": -59.6, "mean_absolute_difference_as_percent_of_the_mean_size": 35.8, "mean_absolute_difference_in_changes_between_members_as_percent_of_their_mean_size": 55.5}, "LC-ωPBE-D3(BJ) against ωB97M-V": {"on_each_member's_sign": {"agree": 4, "disagree": 0}, "on_each_pair's_order": {"agree": 5, "disagree": 0, "too_close_to_tell": 1}, "mean_difference": 17.7, "mean_absolute_difference_as_percent_of_the_mean_size": 10.7, "mean_absolute_difference_in_changes_between_members_as_percent_of_their_mean_size": 5.9}, "ωB97M-V in C-PCM against ωB97M-V": {"on_each_member's_sign": {"agree": 4, "disagree": 0}, "on_each_pair's_order": {"agree": 5, "disagree": 0, "too_close_to_tell": 1}, "mean_difference": 1.6, "mean_absolute_difference_as_percent_of_the_mean_size": 1.4, "mean_absolute_difference_in_changes_between_members_as_percent_of_their_mean_size": 33.9}}}, {"quantity": "the free energy of the whole reaction with the neutral reagent, between separate molecules with no explicit water at 25 °C, in kJ/mol", "methods_and_checks": ["Each cluster is a free molecule, whose name gives the bond that breaks after a dash, or as atoms 1 and 2 of its SMILES, and one step's rate isn't a film's etch rate. The functionals' values are def2-TZVPD single points by PySCF 2.15.1, in SMD water unless another continuum is named, on B3LYP-D4's structures, which a learned potential proposed, and with B3LYP-D4's vibrations. Any CCSD(T) is Psi4 1.11's DLPNO, with MP2's correction to the basis limit and ωB97M-V's solvation. The separate reactants are the cluster alone, and the etchant with its waters, each at 1 mol/L but for water, which is pure.", "Against eight measured equilibria, ωB97M-V's net reactions are 28 kJ/mol (109%) too favourable for the four in which HF replaces a borate's OH, and 6 (47%) off on average for the rest."], "members": [{"member": "Si(OH)₃–CH₃", "ωB97M-V": -348.9, "PBE0-D3(BJ)": -342.1, "r²SCAN-D4": -337.6, "LC-ωPBE-D3(BJ)": -351.2, "CCSD(T)": -355.9, "ωB97M-V in C-PCM": -350.0}, {"member": "Si(OSiH₃)(OH)₂–CH₃", "ωB97M-V": -349.0, "PBE0-D3(BJ)": -342.6, "r²SCAN-D4": -338.0, "LC-ωPBE-D3(BJ)": -351.8, "CCSD(T)": -356.4, "ωB97M-V in C-PCM": -349.8}, {"member": "Si(OSiH₃)₂(OH)–CH₃", "ωB97M-V": -344.4, "PBE0-D3(BJ)": -337.9, "r²SCAN-D4": -333.3, "LC-ωPBE-D3(BJ)": -347.1, "CCSD(T)": -352.1, "ωB97M-V in C-PCM": -345.1}, {"member": "Si(OSiH₃)₃–CH₃", "ωB97M-V": -344.8, "PBE0-D3(BJ)": -337.8, "r²SCAN-D4": -333.4, "LC-ωPBE-D3(BJ)": -347.2, "CCSD(T)": -352.5, "ωB97M-V in C-PCM": -345.0}], "agreement": {"margin": 4.0, "all methods": {"on_each_member's_sign": {"agree": 4, "disagree": 0}, "on_each_pair's_order": {"agree": 1, "disagree": 0, "too_close_to_tell": 5}}, "PBE0-D3(BJ) against ωB97M-V": {"on_each_member's_sign": {"agree": 4, "disagree": 0}, "on_each_pair's_order": {"agree": 4, "disagree": 0, "too_close_to_tell": 2}, "mean_difference": 6.67, "mean_absolute_difference_as_percent_of_the_mean_size": 1.9, "mean_absolute_difference_in_changes_between_members_as_percent_of_their_mean_size": null}, "r²SCAN-D4 against ωB97M-V": {"on_each_member's_sign": {"agree": 4, "disagree": 0}, "on_each_pair's_order": {"agree": 4, "disagree": 0, "too_close_to_tell": 2}, "mean_difference": 11.2, "mean_absolute_difference_as_percent_of_the_mean_size": 3.2, "mean_absolute_difference_in_changes_between_members_as_percent_of_their_mean_size": null}, "LC-ωPBE-D3(BJ) against ωB97M-V": {"on_each_member's_sign": {"agree": 4, "disagree": 0}, "on_each_pair's_order": {"agree": 3, "disagree": 0, "too_close_to_tell": 3}, "mean_difference": -2.55, "mean_absolute_difference_as_percent_of_the_mean_size": 0.7, "mean_absolute_difference_in_changes_between_members_as_percent_of_their_mean_size": null}, "CCSD(T) against ωB97M-V": {"on_each_member's_sign": {"agree": 4, "disagree": 0}, "on_each_pair's_order": {"agree": 1, "disagree": 0, "too_close_to_tell": 5}, "mean_difference": -7.45, "mean_absolute_difference_as_percent_of_the_mean_size": 2.1, "mean_absolute_difference_in_changes_between_members_as_percent_of_their_mean_size": null}, "ωB97M-V in C-PCM against ωB97M-V": {"on_each_member's_sign": {"agree": 4, "disagree": 0}, "on_each_pair's_order": {"agree": 4, "disagree": 0, "too_close_to_tell": 2}, "mean_difference": -0.7, "mean_absolute_difference_as_percent_of_the_mean_size": 0.2, "mean_absolute_difference_in_changes_between_members_as_percent_of_their_mean_size": null}}}]}